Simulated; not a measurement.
{"subject": "a clean grain boundary", "material": "Ag (fcc)", "boundary": "Σ67 (337)[1-10] symmetric tilt boundary", "method": "Plane-wave PAW DFT in our DFT code, at 0 K, without vibrations or spin–orbit coupling. The cell is a periodic bicrystal of 54 atoms, with two equivalent boundaries about 14 Å apart. r²SCAN relaxed its atoms (to 0.01 eV/Å, from a shaken start in place of the program's test for saddles) and its third vector, with the other two held at r²SCAN's bulk lattice. The boundary's energy is the bicrystal's excess over the perfect crystal, on the same k-points in the plane. The work of separation is the energy to part one boundary into two faces in the same repeat, so it has no plastic work and no larger reconstruction. The faces are as the cut leaves them, and may keep part of the boundary. r²SCAN relaxed the faces on a coarser mesh, and their energy is on the bicrystal's. The values in PBEsol and RPBE are single points on r²SCAN's structures, scaled evenly to each method's own bulk volume. The bicrystal's mesh has 96 k-points, a Gaussian smearing of 0.15 eV is extrapolated to none, and the smooth cutoff's middle is 450 eV in r²SCAN, 450 eV in PBEsol and 450 eV in RPBE. The search for lower electronic states was on for these energies.", "search": "Potentials only proposed the structures. 9,970 trials, many with annealing, varied the grains' slide and the boundary's number of atoms, in repeats of up to 2 coincidence cells. Most ran on the learned potential NEP89, and the learned potential PET-MAD ranked the best. The first two searches, which were independent, ended on the same energy. r²SCAN relaxed 3 candidates, and this is the lowest that ended soundly, or the simplest within 0.003 J/m² plus 0.7% of it. The cut is the weakest that the potential found among 36 flat and wavy ones, with the two weakest compared in r²SCAN.", "lab_check": "This sort missed its lab check, of clean boundaries in metals. The median of three of our higher-energy boundaries stood for a polycrystal. The energies were measured hot, and ours are at 0 K. Works of separation are unchecked.", "our_tests": "These are of samples from all our crystals. Of 62 boundaries searched again, about three times as long and from other seeds, 4 fell by 3 to 5% in energy and no other by over 1%. In 30, grains 1.7 times as thick changed the energy by 1.3% on average (at most 6.5%), and the excess volume by 0.03 Å (10% of its mean). Relaxing 13 again, with no symmetry and the program's own tolerances and test for saddles, left 12 within 0.5%, while one grain of the other transformed. On six, VASP's r²SCAN was within 3% of our DFT code's in the work of separation, and in the energy within 4%, or 0.003 J/m² for a twin of 0.02.", "doubts": ["Some of these results are doubtful; see the notes after them."], "geometry": {"relation": "The upper grain is the lower one turned by 180° about the boundary's normal.", "disorientation_deg": 60.5, "lower_grain's_directions": {"x": "[1-10]", "y": "[77-6]"}, "r²SCAN_lattice_constants_A": [4.105, 4.105, 4.105], "in_series": ["symmetric tilt about [1-10], at 62.4° (the tilt angle, which is 0° on (001))"]}, "boundary_energy_J_m2": {"r²SCAN": 0.375, "PBEsol": 0.457, "RPBE": 0.296}, "work_of_separation_J_m2": {"r²SCAN": 1.74, "PBEsol": 1.91, "RPBE": 1.01}, "agreement": "The methods agree on the sign of the boundary's energy, and span 43% of r²SCAN's value. The methods agree on the sign of the work of separation, and span 52% of r²SCAN's value.", "r²SCAN_plain_faces": {"about": "r²SCAN relaxed the perfect crystal's slab, 14 Å thick or more and in its smallest repeat, at the flat cut on this plane that the potential found weakest. Where the grains' planes differ, it's the mean of their two slabs. The work to those faces is the work of that cleaving less the boundary's energy.", "work_of_cleaving_the_perfect_crystal_J_m2": 2.1, "work_of_separation_to_those_faces_J_m2": 1.73}, "r²SCAN_form": {"about": "A bond joins atoms within 3.5 Å. An atom is disturbed if its nearest shells, of twelve or more atoms, lie, as a root mean square, over a tenth of the shortest bond from their places in either grain. A hole's radius is the distance from its middle to the nearest nucleus. Counts are for one boundary.", "excess_volume_A3_per_A2": 0.19, "repeat_in_coincidence_cells": 1, "repeat's_area_A2": 34.5, "the_boundary's_plane_is": "no mirror or glide plane", "disturbed_atoms_per_nm2": 34.8, "net_bonds_missing_per_nm2": 5.8, "bonds_cut_in_separation_per_nm2": 49.3, "shortest_distances_A": {"bicrystal": {"Ag–Ag": 2.72}, "bulk": {"Ag–Ag": 2.9}}, "roomiest_hole's_radius_A": {"bicrystal": 2.21, "bulk": 2.05}}, "r²SCAN_sites": {"about": "The 12 most disturbed of the boundary's unlike sites, and then the bulk's.", "columns": ["element", "height_over_the_boundary_A", "in_each_repeat", "bonds", "shortest_bond_A", "mean_bond_A", "voronoi_volume_A3", "bader_charge_e"], "rows": [["Ag", -0.94, 1, 12, 2.9, 2.94, 18.3, 0.0], ["Ag", -0.71, 1, 11, 2.84, 2.88, 17.7, -0.01], ["Ag", 0.3, 1, 11, 2.78, 2.91, 18.1, 0.0], ["Ag", 1.68, 1, 12, 2.8, 2.88, 16.8, -0.01], ["Ag", 0.5, 1, 11, 2.72, 2.87, 17.5, 0.0], ["Ag", 1.48, 1, 12, 2.79, 2.96, 18.2, 0.01], ["Ag", -2.21, 1, 11, 2.72, 2.89, 17.7, 0.0], ["Ag", -2.47, 1, 11, 2.78, 2.89, 17.9, 0.0], ["Ag", -1.33, 1, 13, 2.88, 3.0, 18.5, 0.01], ["Ag", 4.02, 1, 11, 2.79, 2.84, 16.8, -0.01], ["Ag", 4.2, 1, 13, 2.82, 3.02, 18.4, 0.01], ["Ag", 1.57, 1, 12, 2.86, 2.91, 17.4, 0.0], ["Ag", "bulk", null, 12, 2.9, 2.9, 17.3, 0.0]]}, "r²SCAN_other_forms": [{"repeat_in_coincidence_cells": 1, "boundary_energy_J_m2": 0.375, "excess_volume_A3_per_A2": 0.14}, {"repeat_in_coincidence_cells": 1, "boundary_energy_J_m2": 0.392, "excess_volume_A3_per_A2": 0.18}], "r²SCAN_structure": {"about": "The relaxed bicrystal, in Cartesian Å. One boundary lies at z = 13.73, and the other at about 0.", "cell": [[2.903, 0.0, 0.0], [-1.451, 11.88, 0.0], [0.0, 0.0, 27.466]], "atoms": ["Ag -0.73 8.97 0.30", "Ag 0.73 4.20 0.50", "Ag -0.73 11.49 1.48", "Ag 0.73 6.85 1.57", "Ag 2.18 2.03 1.68", "Ag 0.73 9.43 2.87", "Ag 2.18 4.71 2.89", "Ag 0.73 2.50 4.02", "Ag -0.73 7.28 4.10", "Ag 2.18 0.08 4.20", "Ag 0.73 5.07 5.32", "Ag -0.73 9.83 5.46", "Ag 2.18 2.79 6.38", "Ag 0.73 7.59 6.61", "Ag 0.73 0.43 6.95", "Ag 2.18 5.29 7.78", "Ag 0.73 10.09 8.04", "Ag 0.73 2.96 8.79", "Ag -0.73 7.79 9.08", "Ag 2.18 0.67 9.66", "Ag 0.73 5.44 10.27", "Ag -0.73 10.27 10.57", "Ag 2.18 3.13 11.26", "Ag 0.73 7.93 11.52", "Ag 0.73 0.89 12.40", "Ag 2.18 5.60 12.80", "Ag 0.73 10.36 13.02", "Ag 2.18 2.91 14.04", "Ag 0.73 7.68 14.23", "Ag 2.18 0.39 15.22", "Ag 0.73 5.03 15.31", "Ag -0.73 9.85 15.41", "Ag 0.73 2.45 16.61", "Ag -0.73 7.17 16.62", "Ag 0.73 9.38 17.75", "Ag 2.18 4.60 17.84", "Ag -0.73 11.80 17.94", "Ag 0.73 6.81 19.05", "Ag 2.18 2.05 19.20", "Ag -0.73 9.09 20.11", "Ag 0.73 4.29 20.34", "Ag 0.73 11.45 20.69", "Ag -0.73 6.59 21.52", "Ag 0.73 1.79 21.77", "Ag 0.73 8.92 22.52", "Ag 2.18 4.09 22.81", "Ag -0.73 11.21 23.40", "Ag 0.73 6.44 24.00", "Ag 2.18 1.61 24.30", "Ag -0.73 8.75 24.99", "Ag 0.73 3.95 25.25", "Ag 0.73 10.99 26.13", "Ag -0.73 6.28 26.53", "Ag 0.73 1.52 26.75"]}, "notes_on_the_results": {"doubts": ["Few or none of the search's random starts led straight to this form, so a lower one may well exist.", "With all its atoms free, the cleaved cell's thin grains or its second boundary changed, and r²SCAN's work of separation was 1.57 J/m². So the half of it around that boundary was held, which can leave the work a few per cent high.", "On the final mesh the cleaved cell has a force of 0.6 eV/Å left, counting its held atoms.", "The grains are distorted even in their middles (an atom's neighbours lie up to 0.28 Å from their places), so the two boundaries interact. ", "Its other forms may differ from it only in their grains' thickness."]}, "run_times": ["search for the boundary's low forms, on the learned potential NEP89 (in LAMMPS) and the learned potential PET-MAD, 4 runs: 759 to 1,091 s each on 16 vCPUs (AMD EPYC, Intel Xeon).", "r²SCAN relaxation of the bulk, in our DFT code (1 atoms): 17 s on 16 vCPUs (AMD EPYC).", "r²SCAN relaxation of one form of the boundary, with single points of it and of the perfect crystal, in our DFT code, 3 runs (52 to 56 atoms): 256 to 746 s each on 16 vCPUs (Intel Xeon, Intel Xeon 6975P-C).", "r²SCAN single points of the bicrystal and the perfect crystal, in our DFT code, 3 runs (28 to 54 atoms): 1,178 to 1,702 s each on 16 vCPUs (AMD EPYC 9755, Intel Xeon).", "search for the weakest cut, on the learned potential PET-MAD, 2 runs (54 atoms): 72 to 79 s each on 16 vCPUs (AMD EPYC, Intel Xeon).", "r²SCAN relaxation and single point of the cleaved cell, in our DFT code, 5 runs (28 to 54 atoms): 420 to 1,577 s each on 16 vCPUs (AMD EPYC 9755, Intel Xeon).", "PBEsol relaxation of the bulk, in our DFT code (1 atoms): 20 s on 16 vCPUs (AMD EPYC).", "PBEsol single points of the bicrystal and the perfect crystal, in our DFT code (54 atoms): 562 s on 16 vCPUs (Intel Xeon).", "PBEsol single point of the cleaved cell, in our DFT code (54 atoms): 369 s on 16 vCPUs (AMD EPYC).", "RPBE relaxation of the bulk, in our DFT code (1 atoms): 13 s on 16 vCPUs (AMD EPYC).", "RPBE single points of the bicrystal and the perfect crystal, in our DFT code (54 atoms): 979 s on 16 vCPUs (Intel Xeon).", "RPBE single point of the cleaved cell, in our DFT code (54 atoms): 976 s on 16 vCPUs (Intel Xeon).", "search for the perfect crystal's weakest flat cut, on the learned potential PET-MAD (28 atoms): 28 s on 8 vCPUs (AMD EPYC)."]}